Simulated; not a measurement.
{"formula": "TlLaGeSe4", "space_group": "Pbca", "property": "point defect", "of": {"defect": "V on Ge's site"}, "method": {"name": "DD-RSH-CAM supercell at one k-point, with the atoms held where r²SCAN+rVV10 left them after a search in PBEsol, and corrected for its size", "program": "Our DFT code for the hybrid's energies, with VASP 6.6.1 for the search and the defect's orbitals, our DFT code for the band gap and the permittivities, and pydefect 0.10.1 for the correction", "known_error": "Only four levels of V to Ni in semiconductors were checked, which were 0.5 eV from measured ones on average and up to 1.2. Those checks against measurement, and any on this hybrid's levels in the notes, took its energies from VASP, and weren't repeated with our DFT code's, which are used here."}, "notes": ["Charges from +1 to −1 were calculated, in a supercell of 112 atoms whose images lie 13.6 Å apart. There, at one mean-value k-point, away from Γ, VASP relaxed 15 defect structures with PBEsol, and then, with r²SCAN+rVV10, the best at each charge that the defect held. A relaxation stops, often at its first step in the second functional, once it is predicted to gain under 4 meV more in the first or 8 meV in the second, and that gain is counted. One that runs out of steps may have up to 50 meV left. The size correction (after Kumagai and Oba) uses a static permittivity taken as 14.4 to 19.1 by axis. In our DFT code's perturbation theory with r²SCAN a polar vibration is too near zero in frequency to fix the permittivity, and that vibration is taken as real and very soft.", "Where V has a partly filled d or f shell, its levels are less sure, since its structures and spins come from semilocal functionals, and a hybrid too can misplace such a shell.", "Only the nearest neighbours are listed, so longer bonds may be left out.", "The remaining notes are on the crystal's structure and ground state.", "The gap in r²SCAN+rVV10 is typically 20 to 30% too narrow, by our tests.", "With spin–orbit coupling a gap in r²SCAN+rVV10 is usually too narrow, so it needn't be nearer the real one than the gap without."], "caution": "The crystal's structure or ground state is in some doubt; see the notes after the results.", "structure": {"cell": {"a": 7.132, "b": 19.116, "c": 11.54}, "sites": [["Tl", "8c", 0.1695, 0.1969, 0.2476], ["La", "8c", 0.2277, 0.0664, 0.8935], ["Ge", "8c", 0.2158, 0.1134, 0.5564], ["Se", "8c", 0.0331, 0.685, 0.0015], ["Se", "8c", 0.0726, 0.5844, 0.4069], ["Se", "8c", 0.0932, 0.6605, 0.7031], ["Se", "8c", 0.1232, 0.0047, 0.6411]], "relaxed_in": "r²SCAN+rVV10", "starting_structure": "a measured one from the Crystallography Open Database"}, "values": {"host_band_gap_eV": 2.21, "stable_charges": [1, 0, -1], "transition_levels": [{"charges": "+1/0", "above_valence_band_eV": 0.14, "below_conduction_band_eV": 2.07}, {"charges": "0/-1", "above_valence_band_eV": 0.5, "below_conduction_band_eV": 1.71}]}, "ground_state": {"method": "r²SCAN+rVV10", "program": "our DFT code", "energy_above_hull_meV_per_atom": 0, "magnetic_order": "none"}, "notes_on_the_results": {"notes": ["VASP then ran DD-RSH-CAM on three of the defect's structures and on the perfect cell, with the atoms held. Those are the states that were stable in r²SCAN or might become so, with any other spin that lay lowest in PBEsol but that neither of the two could hold, and the hybrid hasn't tested any other charge. The valence-band top is the perfect cell's highest level, moved by r²SCAN's step from its k-point to the true top, and the gap of 2.2 eV is DD-RSH-CAM's by our DFT code. These values leave out spin–orbit coupling, which narrows the ground state's gap by 0.13 eV. DD-RSH-CAM's share of exact exchange falls from 100% at short range to 13% at long range, which is the inverse of the crystal's electronic permittivity, and is half way between at 0.4 Å. Our DFT code then ran each of VASP's DD-RSH-CAM supercells again, with its own PAW files, starting from VASP's spins, and sought no other spin. The hybrid's energies and forces, the potentials for its size corrections and the perfect cell's levels are all our DFT code's. VASP's runs give only the shapes and heights of the defect's orbitals, which decide whether a state counts, and the atoms' shares of the spin.", "As the Fermi level rises through the gap, the defect's charge goes from +1 to 0, then −1. (+1/0) lies 0.14 eV above the valence-band top and 2.07 eV below the conduction-band bottom. (0/−1) lies 0.50 eV above the valence-band top and 1.71 eV below the conduction-band bottom.", "Counting from the valence-band top, the study from r²SCAN+rVV10's energies, in HSE06's gap of 2.0 eV, has (+1/0) at 0.88 eV; (0/−1) at 1.17 eV. That puts (+1/0) 1.11 eV and (0/−1) 0.82 eV below HSE06's conduction-band bottom.", "At a charge of +1, it has 4 Se at 2.26 to 2.30 Å, where Ge had 4 Se at 2.34 to 2.39 Å. At a charge of 0, with one unpaired electron and 82% of the atoms' spin on one V, it has 4 Se at 2.31 to 2.36 Å, where Ge had 4 Se at 2.34 to 2.39 Å. At a charge of −1, with two unpaired electrons and 94% of the atoms' spin on one V, it has 4 Se at 2.39 to 2.44 Å, where Ge had 4 Se at 2.34 to 2.39 Å.", "The remaining notes are on the crystal's structure and ground state.", "The ground state's band edges weren't searched for again with spin–orbit coupling, so its gap with that may be too wide."]}, "run_times": {"this_property": ["Our DFT code, r²SCAN DFPT permittivity and Born charges with their ground state (56 atoms, 12 k-points, further k-points of its own for the field's response): 8.0 min on 16 vCPUs (Intel Xeon).", "Our DFT code, RPA@r²SCAN dielectric matrix at one q-point with its ground state (56 atoms, 2 k-points, 6,563 empty bands, 100 eV screening cutoff): 70 min on 32 vCPUs (Intel Xeon).", "Our DFT code, DD-RSH-CAM single point (56 atoms, 4 k-points): 14 min on 32 vCPUs (Intel Xeon).", "Our DFT code, DD-RSH-CAM's screened stand-in single point with band energies (56 atoms, 4 k-points, bands at 3 k-points): 22 min on 32 vCPUs (Intel Xeon).", "Our DFT code, r²SCAN single point (56 atoms, 6 k-points): 1.7 min on 4 vCPUs (Intel Xeon).", "Our DFT code, r²SCAN single point (56 atoms, 30 k-points): 59 s on 16 vCPUs (Intel Xeon).", "Our DFT code, r²SCAN single point with band energies, 5 runs (56 atoms): from 33 s (6 k-points, bands at 23 k-points) to 1.8 min (6 k-points, bands at 42 k-points) on 16 vCPUs, summing to 4.8 min.", "Our DFT code, HSE06 single point with band energies (56 atoms, 4 k-points, bands at 3 k-points): 17 min on 32 vCPUs (Intel Xeon).", "Our DFT code, r²SCAN DFPT Γ-point phonons, permittivity and Born charges with their ground state (56 atoms, 12 k-points, further k-points of its own for the field's response): 16 min on 16 vCPUs (Intel Xeon).", "pydefect, finite-size charge corrections, 15 runs: 2 to 4 s each on 4 vCPUs, summing to 38 s.", "pydefect, finite-size charge corrections, 2 runs: 4 s each on 16 vCPUs (AMD EPYC).", "Our DFT code, DD-RSH-CAM single point of a supercell, 4 runs (112 atoms, 1 k-point): from 3.5 min to 44 min (spin-polarised) on 16 vCPUs (Intel Xeon), summing to 1.8 h.", "Its runs, timed or not, include those on the perfect crystal, and the semilocal search for the defect's structures."]}}